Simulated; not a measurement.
{"formula": "PdO2", "space_group": "P4_2/mnm", "property": "surface energy and work function", "of": {"face": "(0 0 1)", "termination": "half a plane of PdO2, with PdO2 at 1.57 Å beneath it as cut"}, "method": {"name": "r²SCAN on a slab", "program": "dft", "known_error": "In our r²SCAN tests on four faces of Fe and Ni, work functions were 0.25 to 1.0 eV too low, and Fe's mean surface energy matched measurement; other magnets' are untested."}, "notes": ["The slab was started in the crystal's magnetic order, and no other was tried at the face.", "The surface stress is rough: in our test on one face of a metal, it went from 0.8 to 1.9 N/m with the mesh and the thickness.", "The cut leaves half of one plane on each side, and a face that ends in a whole plane can have very different values.", "The cut breaks 19.6 Pd–O (1.99 Å) bonds per nm², for the two new faces together.", "The slab is bare and stoichiometric. A learned potential (PET-OMat) chose its cut and starting positions, from which r²SCAN relaxed it, with its middle held. A reconstruction may have been missed, and no other thickness was tried.", "The remaining notes are on the crystal's structure and ground state.", "A real form can lie above another if it is made at high pressure or temperature. DFT can also misrank two forms, as r²SCAN puts rutile above anatase, and hcp Co above bcc.", "Without a U, r²SCAN can turn an insulating oxide or halide with moments into a metal.", "r²SCAN can give a metal moments that are too large, or that the real one lacks, and can choose the wrong order."], "caution": "Some of these results are doubtful; see the notes after them.", "structure": {"cell": {"a": 4.52, "c": 3.14}, "sites": [["Pd", "2a", 0, 0, 0], ["O", "4f", 0.3082, 0.3082, 0]], "relaxed_in": "r²SCAN", "starting_structure": "a calculated one from the Materials Project", "slab": {"atoms": 48, "thickness_A": 12.6, "surface_cell": {"a": 4.52, "b": 9.04, "gamma": 90.0}}}, "values": {"surface_energy_J_per_m2": 1.84, "work_function_eV": 5.93, "tensile_surface_stress_averaged_over_directions_N_per_m": 1.1, "outer_atoms_move_out_from_slab_middle_A": {"Pd": -0.1, "O": -0.02}}, "ground_state": {"method": "r²SCAN", "program": "dft", "energy_above_hull_meV_per_atom": 47, "magnetic_order": "ferromagnetic", "kind_of_order_is_decided_in_this_method": false}, "notes_on_the_results": {"notes": ["Relaxed in a learned potential, the crystal itself gains a little by distorting, which may have lowered this surface energy by up to 0.12 J/m².", "Another cut of this face gives 1.91 J/m².", "The remaining notes are on the crystal's structure and ground state.", "The crystal lies 47 meV per atom above another structure of this formula, one built by analogy with a form of PtO₂, in space group Pnnm.", "The magnetic order is undecided, since the lowest states are too close to rank with confidence."]}, "run_times": {"this_property": ["The learned potential PET-OMat, first guess at the structure, which DFT may not use (6 atoms): 10 s on 4 vCPUs (Intel Xeon).", "The learned potential PET-OMat, screening and relaxations of candidate slabs, 4 runs (at most 96 atoms): from 42 s (1 face) to 6.9 min (13 faces) on 16 vCPUs, summing to 11 min.", "r²SCAN relaxation in a fixed cell, 4 runs (spin-polarised, cell with vacuum): from 24 s (24 atoms, 64 k-points, 5 steps) to 3.3 min (48 atoms, 36 k-points, 6 steps) on 16 vCPUs (AMD EPYC), summing to 6.1 min.", "r²SCAN single point, 12 runs (spin-polarised): from 11 s (6 atoms, 3,024 k-points) to 3.3 min (48 atoms, 72 k-points, cell with vacuum) on 16 vCPUs (AMD EPYC), summing to 10 min.", "Together these used 7.2 vCPU-hours.", "These runs were for 4 cuts of its faces together."]}}